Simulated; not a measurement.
{"series": "The ions of MMe(NH3), in the gas", "what_changes": "the central atom, M", "about": "These values are gathered from the members' own records, and the series may have further members that aren't given here. A pair of members is compared in the methods that have both. The methods disagree on it if two put it in opposite orders, each by more than any stated margin, and it's otherwise too close to tell if one is within that margin. Signs are counted likewise. A percentage is null where the mean size is within the margin. Agreement between methods doesn't show that they're right.", "quantities": [{"quantity": "the vertical ionisation energy, in eV", "methods_and_checks": [{"for": ["AuMe(NH3)"], "about": "Single points in PySCF, in a triple-zeta basis with diffuse functions (quadruple zeta for CCSD(T)), on ωB97X-D3(BJ) structures, with a shared spin–orbit shift and, unless the value is vertical, zero-point energy. A member may never have been made. The check that follows covers only the members that are marked as within it. On 24 measured vertical ionisation energies of transition metals' compounds (d⁰ and d¹⁰ halides and oxides, metallocenes and two carbonyls), ωB97M-V is off by a mean of 0.22 eV (2.3%), which passes the limit of 5% that was set beforehand, as do its trends."}, {"for": ["BMe(NH3)", "AlMe(NH3)", "GaMe(NH3)", "InMe(NH3)"], "about": "Single points in PySCF, in a triple-zeta basis with diffuse functions (quadruple zeta for CCSD(T)), on ωB97X-D3(BJ) structures, with a shared spin–orbit shift and, unless the value is vertical, zero-point energy. A member may never have been made. The check that follows covers only the members that are marked as within it. On 58 measured vertical ionisation energies of main-group molecules (all closed-shell, and mostly halides, hydrides and organics), ωB97M-V is off by a mean of 0.14 eV (1.3%), which passes the limit of 3% that was set beforehand, as do its trends."}], "members": [{"member": "AuMe(NH3)", "ωB97M-V": 8.34, "PBE0-D3(BJ)": 8.39, "r²SCAN-D4": 8.48, "B2GP-PLYP-D3(BJ)": 8.55, "CCSD(T)": 8.62}, {"member": "BMe(NH3)", "ωB97M-V": 6.34, "PBE0-D3(BJ)": 6.11, "r²SCAN-D4": 6.0, "B2GP-PLYP-D3(BJ)": 6.16, "CCSD(T)": 6.36}, {"member": "AlMe(NH3)", "ωB97M-V": 6.57, "PBE0-D3(BJ)": 6.44, "r²SCAN-D4": 6.33, "B2GP-PLYP-D3(BJ)": 6.47, "CCSD(T)": 6.64}, {"member": "GaMe(NH3)", "ωB97M-V": 7.0, "PBE0-D3(BJ)": 6.88, "r²SCAN-D4": 6.87, "B2GP-PLYP-D3(BJ)": 6.94, "CCSD(T)": 7.08}, {"member": "InMe(NH3)", "ωB97M-V": 6.83, "PBE0-D3(BJ)": 6.71, "r²SCAN-D4": 6.68, "B2GP-PLYP-D3(BJ)": 6.79, "CCSD(T)": 6.89}], "agreement": {"margin": 0.05, "all methods": {"on_each_member's_sign": {"agree": 5, "disagree": 0}, "on_each_pair's_order": {"agree": 10, "disagree": 0}}, "PBE0-D3(BJ) against ωB97M-V": {"on_each_member's_sign": {"agree": 5, "disagree": 0}, "on_each_pair's_order": {"agree": 10, "disagree": 0}, "mean_difference": -0.11, "mean_absolute_difference_as_percent_of_the_mean_size": 1.9, "mean_absolute_difference_in_changes_between_members_as_percent_of_their_mean_size": 12.9}, "r²SCAN-D4 against ωB97M-V": {"on_each_member's_sign": {"agree": 5, "disagree": 0}, "on_each_pair's_order": {"agree": 10, "disagree": 0}, "mean_difference": -0.144, "mean_absolute_difference_as_percent_of_the_mean_size": 2.9, "mean_absolute_difference_in_changes_between_members_as_percent_of_their_mean_size": 24.2}, "B2GP-PLYP-D3(BJ) against ωB97M-V": {"on_each_member's_sign": {"agree": 5, "disagree": 0}, "on_each_pair's_order": {"agree": 10, "disagree": 0}, "mean_difference": -0.034, "mean_absolute_difference_as_percent_of_the_mean_size": 1.7, "mean_absolute_difference_in_changes_between_members_as_percent_of_their_mean_size": 19.0}, "CCSD(T) against ωB97M-V": {"on_each_member's_sign": {"agree": 5, "disagree": 0}, "on_each_pair's_order": {"agree": 10, "disagree": 0}, "mean_difference": 0.102, "mean_absolute_difference_as_percent_of_the_mean_size": 1.5, "mean_absolute_difference_in_changes_between_members_as_percent_of_their_mean_size": 12.2}}}, {"quantity": "the adiabatic ionisation energy, in eV", "methods_and_checks": [{"for": ["AuMe(NH3)"], "about": "Single points in PySCF, in a triple-zeta basis with diffuse functions (quadruple zeta for CCSD(T)), on ωB97X-D3(BJ) structures, with a shared spin–orbit shift and, unless the value is vertical, zero-point energy. A member may never have been made. Each ion has the lowest form that any start reached. Other isomers weren't searched for, and may lie lower. The check that follows covers only the members that are marked as within it. On 23 measured adiabatic ionisation energies of transition metals' compounds (small oxides, carbonyls, Cp compounds and three monofluorides), ωB97M-V is off by a mean of 0.22 eV (2.9%), which passes the limit of 5% that was set beforehand, as do its trends."}, {"for": ["BMe(NH3)", "AlMe(NH3)", "GaMe(NH3)", "InMe(NH3)"], "about": "Single points in PySCF, in a triple-zeta basis with diffuse functions (quadruple zeta for CCSD(T)), on ωB97X-D3(BJ) structures, with a shared spin–orbit shift and, unless the value is vertical, zero-point energy. A member may never have been made. Each ion has the lowest form that any start reached. Other isomers weren't searched for, and may lie lower. The check that follows covers only the members that are marked as within it. On 34 measured adiabatic ionisation energies of main-group molecules (mostly small hydrides, halides and alkyls, and none of Ga, In, Sn or Zn), ωB97M-V is off by a mean of 0.16 eV (1.6%), which passes the limit of 3% that was set beforehand, as do its trends."}], "members": [{"member": "AuMe(NH3)", "ωB97M-V": 8.23, "PBE0-D3(BJ)": 8.28, "r²SCAN-D4": 8.36, "B2GP-PLYP-D3(BJ)": 8.44, "CCSD(T)": 8.49}, {"member": "BMe(NH3)", "ωB97M-V": 5.89, "PBE0-D3(BJ)": 5.63, "r²SCAN-D4": 5.54, "B2GP-PLYP-D3(BJ)": 5.7, "CCSD(T)": 5.93}, {"member": "AlMe(NH3)", "ωB97M-V": 6.32, "PBE0-D3(BJ)": 6.14, "r²SCAN-D4": 6.03, "B2GP-PLYP-D3(BJ)": 6.17, "CCSD(T)": 6.35}, {"member": "GaMe(NH3)", "ωB97M-V": 6.68, "PBE0-D3(BJ)": 6.54, "r²SCAN-D4": 6.5, "B2GP-PLYP-D3(BJ)": 6.6, "CCSD(T)": 6.72}, {"member": "InMe(NH3)", "ωB97M-V": 6.59, "PBE0-D3(BJ)": 6.47, "r²SCAN-D4": 6.42, "B2GP-PLYP-D3(BJ)": 6.55, "CCSD(T)": 6.64}], "agreement": {"margin": 0.05, "all methods": {"on_each_member's_sign": {"agree": 5, "disagree": 0}, "on_each_pair's_order": {"agree": 9, "disagree": 0, "too_close_to_tell": 1}}, "PBE0-D3(BJ) against ωB97M-V": {"on_each_member's_sign": {"agree": 5, "disagree": 0}, "on_each_pair's_order": {"agree": 10, "disagree": 0}, "mean_difference": -0.13, "mean_absolute_difference_as_percent_of_the_mean_size": 2.2, "mean_absolute_difference_in_changes_between_members_as_percent_of_their_mean_size": 13.5}, "r²SCAN-D4 against ωB97M-V": {"on_each_member's_sign": {"agree": 5, "disagree": 0}, "on_each_pair's_order": {"agree": 10, "disagree": 0}, "mean_difference": -0.172, "mean_absolute_difference_as_percent_of_the_mean_size": 3.3, "mean_absolute_difference_in_changes_between_members_as_percent_of_their_mean_size": 21.4}, "B2GP-PLYP-D3(BJ) against ωB97M-V": {"on_each_member's_sign": {"agree": 5, "disagree": 0}, "on_each_pair's_order": {"agree": 9, "disagree": 0, "too_close_to_tell": 1}, "mean_difference": -0.05, "mean_absolute_difference_as_percent_of_the_mean_size": 2.0, "mean_absolute_difference_in_changes_between_members_as_percent_of_their_mean_size": 18.1}, "CCSD(T) against ωB97M-V": {"on_each_member's_sign": {"agree": 5, "disagree": 0}, "on_each_pair's_order": {"agree": 10, "disagree": 0}, "mean_difference": 0.084, "mean_absolute_difference_as_percent_of_the_mean_size": 1.2, "mean_absolute_difference_in_changes_between_members_as_percent_of_their_mean_size": 9.3}}}, {"quantity": "the peak of the total cross section for ionisation by electrons, in Å²", "methods_and_checks": [{"for": ["AuMe(NH3)"], "about": "The binary-encounter-Bethe (BEB) model, on PySCF's Hartree–Fock orbitals with its threshold moved to DFT's ionisation energy, or on G₀W₀'s levels from ωB97X-D3(BJ). Both have core potentials beyond Ne. On 1 measured peak cross section of a transition metal's compound, BEB on Hartree–Fock's levels is off by 0.30 Å² (2.0%), but that is too few to judge."}, {"for": ["BMe(NH3)", "AlMe(NH3)", "GaMe(NH3)", "InMe(NH3)"], "about": "The binary-encounter-Bethe (BEB) model, on PySCF's Hartree–Fock orbitals with its threshold moved to DFT's ionisation energy, or on G₀W₀'s levels from ωB97X-D3(BJ). Both have core potentials beyond Ne. On 13 measured peak cross sections of main-group molecules (etchants, CO2 and halides of Si, Ga, Ge and Sn), BEB on Hartree–Fock's levels is off by a mean of 1.54 Å² (20.6%), and it misses the limits that were set beforehand (20% in values, 50% in their differences, and 85% of those with the right sign). On those 13, BEB on G₀W₀'s levels is off by 22.7%, and misses the limits too. On 7 more (alcohols, oxides of nitrogen and C2H2), which are too few to judge, the two are off by 12.5% and 20.6%, or 16.1% and 19.5% with a rough value for SiMe4."}], "members": [{"member": "AuMe(NH3)", "BEB on Hartree–Fock's levels": 12.8, "BEB on G₀W₀'s levels": 15.0}, {"member": "BMe(NH3)", "BEB on Hartree–Fock's levels": 9.34, "BEB on G₀W₀'s levels": 9.99}, {"member": "AlMe(NH3)", "BEB on Hartree–Fock's levels": 10.7, "BEB on G₀W₀'s levels": 11.4}, {"member": "GaMe(NH3)", "BEB on Hartree–Fock's levels": 10.1, "BEB on G₀W₀'s levels": 11.0}, {"member": "InMe(NH3)", "BEB on Hartree–Fock's levels": 11.2, "BEB on G₀W₀'s levels": 12.2}], "agreement": {"BEB on G₀W₀'s levels against BEB on Hartree–Fock's levels": {"on_each_member's_sign": {"agree": 5, "disagree": 0}, "on_each_pair's_order": {"agree": 10, "disagree": 0}, "mean_difference": 1.09, "mean_absolute_difference_as_percent_of_the_mean_size": 10.1, "mean_absolute_difference_in_changes_between_members_as_percent_of_their_mean_size": 42.4}}}, {"quantity": "the mean static electronic polarisability, in Å³", "methods_and_checks": ["ωB97M-V without its VV10 term, in PySCF, with all electrons in x2c-TZVPPall and diffuse functions. The polarisability is the electronic part alone, from the dipole in small static fields. The check that follows covers only the members that are marked as within it. On 16 measured polarisabilities (of hydrides, halides, three metallocenes and OsO4), ωB97M-V is off by a mean of 0.31 Å³ (3.6%), which passes the limit of 6% that was set beforehand, as do its trends."], "members": [{"member": "AuMe(NH3)", "ωB97M-V": 9.3}, {"member": "BMe(NH3)", "ωB97M-V": 10.2}, {"member": "AlMe(NH3)", "ωB97M-V": 12.8}, {"member": "GaMe(NH3)", "ωB97M-V": 11.0}, {"member": "InMe(NH3)", "ωB97M-V": 12.7}]}]}